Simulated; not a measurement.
{"material": "amorphous Si₅₄La₄₀B₆ oxynitride with 35% N", "nominal_atomic_percent": {"B": 2.39, "La": 15.96, "N": 21.04, "O": 39.07, "Si": 21.54}, "how_its_cells_were_made": "The learned potential PET-MAD-S 1.6 cooled 6 melts of about 101 atoms (starting temperature 3900 to 4500 K) at 110 to 120 K/ps, with its pressure corrected to DFT's, to 45% of their starting temperature, and then to 300 K in a few ps. VASP, in r²SCAN+rVV10 without spin, then relaxed each glass's atoms and volume at 0 K. Springs kept the hot anions from pairing. So fast a quench leaves more disorder than a real glass has, and the composition may really crystallise or unmix.", "caution": "Some of these results are doubtful; see the notes after them.", "cells": 6, "density": {"method": "The volume that VASP's r²SCAN+rVV10 gave after the learned potential's quench.", "known_error": "It was 4% from the measured density (root mean square) in 45 oxide glasses and dense films.", "g_per_cm3": 4.47}, "thermal_conductivity": {"method": "Calculated by the harmonic theory of Allen and Feldman, in r²SCAN+rVV10 without spin, by our plane-wave PAW DFT code. That relaxed each cell's atoms again at its volume, to 0.003 eV/Å, and found its force constants by perturbation theory, at 500 eV and Γ. They were interpolated to 4×4×4 wavevectors, with the long-ranged forces of the Born charges. A mode's diffusivity sums its couplings to the others by the heat flux, and we gave that sum's delta function a Gaussian's standard deviation of 1.3 meV, which is four spacings of the lower half of the modes. The modes have Bose–Einstein statistics, and the structure is frozen at every temperature. Anharmonicity, the long free paths of sound waves, any electrons' heat and a film's interfaces are left out.", "known_error": "It usually reads low, and it failed its check on films. For about 55 bulk oxide glasses at room temperature, it gave a median 0.8 of the measured value, and 0.65 to 1.1 for eight in ten. About a quarter of those were measured as diffusivities, which we multiplied by our own heat capacities. For 19 oxide and nitride films the median was 0.8 too, but that range was 0.5 to 1.6, and it predicted the changes between one laboratory's films no better than assuming none. In–Zn and In–Ga–Zn oxides read 0.45 to 0.75, and no oxide of Hf or Zr could be checked. Other temperatures are nearly unchecked, and the cold values can be much lower still, as Si₃N₄'s was at 100 K.", "numerical_tests": "In tests on three to fourteen oxide cells each, other k-points, a higher cutoff or HSE06 moved the value at 300 K by under 2%. Twice the atoms moved Al₂O₃'s by 2%, and SiO₂'s by −1 ± 8%. VASP's force constants, with our own sum, agreed within 3% in two cells.", "cautions": ["Some of these results are doubtful; see the notes after them."], "at_300_k_w_per_m_k": 0.656, "its_standard_error_over_the_cells": 0.02, "by_cell_at_300_k_w_per_m_k": {"1": 0.619, "2": 0.725, "3": 0.667, "4": 0.639, "5": 0.605, "6": 0.682}, "thermal_diffusivity_at_300_k_mm2_per_s": 0.332, "by_temperature_w_per_m_k": {"100 K": 0.346, "150 K": 0.465, "200 K": 0.55, "250 K": 0.611, "300 K": 0.656, "400 K": 0.716, "500 K": 0.752, "600 K": 0.775}, "notes_on_the_results": {"cautions": ["In cell 3, some interpolated modes away from Γ are imaginary, and are left out."]}}, "minimum_thermal_conductivity": {"method": "Cahill and Pohl's formula, for comparison, with the speeds of sound from Voigt's averages of VASP's r²SCAN+rVV10 elastic constants. For those a learned potential proposed how the ions follow a strain.", "known_error": "For about 75 oxides and nitrides, the value at 300 K was a median 1.0 times the measured one, and 0.7 to 1.6 for eight in ten. Such cells' Young's moduli average about a fifth under the measured ones, so the speeds are probably a tenth low.", "longitudinal_and_transverse_speeds_km_per_s": [5.42, 2.79], "at_300_k_w_per_m_k": 0.93, "at_high_temperature_w_per_m_k": 1.1}, "thermodynamics": {"method": "Our harmonic sums over the same r²SCAN+rVV10 modes of our DFT code, at constant volume.", "known_error": "They weren't checked against measurements. They leave out anharmonicity, expansion, the glass transition and the configurational entropy.", "heat_capacity_j_per_g_k": {"100 K": 0.184, "150 K": 0.27, "200 K": 0.34, "250 K": 0.397, "300 K": 0.442, "400 K": 0.509, "500 K": 0.551, "600 K": 0.579}, "vibrational_entropy_at_300_k_j_per_k_and_mole_of_atoms": 17.7, "zero_point_energy_mev_per_atom": 87.2}, "vibrations": {"method": "Our sums over the same harmonic r²SCAN+rVV10 modes and Allen–Feldman diffusivities of our DFT code, with the cells pooled. A participation ratio is 1 where all atoms share a mode's energy equally.", "known_error": "They weren't checked against measurements. In four cells of various glasses, VASP's wavenumbers agreed within about 5 cm⁻¹ (root mean square). So small a cell describes the lowest band poorly, and overstates a localised mode's participation ratio.", "columns": ["per cent of the modes", "their mean diffusivity in mm²/s", "per cent of the conductivity at 300 K", "their mean participation ratio at Γ", "per cent of the infrared intensity at Γ, by the Born charges of every cell"], "by_wavenumber_per_cm": {"0 to 100": [9.5, 0.557, 23.6, 0.16, 1.3], "100 to 200": [15.8, 0.382, 26.2, 0.3, 7.0], "200 to 300": [13.5, 0.319, 17.3, 0.39, 6.4], "300 to 400": [11.4, 0.3, 12.4, 0.38, 5.5], "400 to 500": [11.1, 0.298, 10.3, 0.38, 9.6], "500 to 600": [8.0, 0.241, 5.2, 0.32, 6.8], "600 to 700": [4.8, 0.117, 1.2, 0.22, 3.5], "700 to 800": [5.6, 0.108, 1.0, 0.17, 8.4], "800 to 900": [6.9, 0.131, 1.2, 0.14, 17.5], "900 to 1000": [6.5, 0.174, 1.2, 0.15, 16.5], "1000 to 1100": [3.9, 0.148, 0.5, 0.08, 8.2], "1100 to 1200": [1.8, 0.086, 0.1, 0.04, 3.8], "1200 to 1300": [0.6, 0.037, 0.0, 0.02, 1.6], "1300 to 1400": [0.4, 0.035, 0.0, 0.02, 1.9], "1700 to 1800": [0.1, 0.029, 0.0, 0.02, 1.3], "1800 to 1900": [0.1, 0.058, 0.0, 0.02, 0.8]}}, "dielectric_response": {"method": "Perturbation theory in r²SCAN+rVV10 by our DFT code, on a shifted 2×2×2 mesh, with the ions' part from the harmonic modes at Γ. One soft mode can dominate that part in a cell, so these are medians over every cell.", "known_error": "These weren't themselves checked against measurements. In 356 oxide cells both constants were a median 2% above those of a method in VASP, whose static constant erred by about 25% against measured oxides. That one was 1.6 to 1.8 times too high for five of nine films with much La or Zr, and only 0.4 to 0.6 of the four highest measured constants, those of Nb₂O₅, SrTa₂O₆, LaLuO₃ and a bismuth borate.", "electronic_dielectric_constant": 3.76, "static_dielectric_constant": 16.3, "mean_born_charges_e": {"B": 1.97, "La": 4.02, "N": -2.49, "O": -2.16, "Si": 3.16}}, "notes_on_the_results": {"caution": ["In these cells, as last relaxed in r²SCAN+rVV10 by our DFT code, boron has only two neighbours within 2 Å at 5 of 15 sites. The learned potential's fast quench often leaves such atoms, which a real glass needn't have. In r²SCAN+rVV10, cells with them typically have a harmonic mode at 1,800 to 2,100 cm⁻¹, which cells without them lack."]}, "run_times": ["r²SCAN+rVV10 relaxation, perturbation theory with a field and Allen–Feldman sums in our DFT code, 6 runs (98 to 103 atoms): 512 to 562 s each on 16 vCPUs (AMD EPYC)."]}